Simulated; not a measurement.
{"series": "on bare amorphous InGaZnO₄: MCl₃ dissociates at its bond to Cl", "what_changes": "the central atom M", "about": "These values are gathered from the members' own records, and the series may have further members that aren't given here. A pair of members is compared in the methods that have both. The methods disagree on it if two put it in opposite orders, each by more than any stated margin, and it's otherwise too close to tell if one is within that margin. Signs are counted likewise. A percentage is null where the mean size is within the margin. Agreement between methods doesn't show that they're right.", "quantities": [{"quantity": "the largest rise on the whole way from the reactants to the products, any desorption included, in eV", "methods_and_checks": ["Plane-wave PAW DFT on slabs in VASP 6.6.1, with no zero-point terms. A learned potential proposed the structures, r²SCAN+rVV10 converged them, and any other method is a single point on those. This sort of step missed our check against measurements. Against 2 measured activation energies of water's and methanol's sticking on Si(001), with zero-point terms added, r²SCAN+rVV10 was off by 0.45 eV on average (123% of their mean size), and too low in each. On the same structures the error was 0.27 eV (74%) in HSE06-D3(BJ), 0.33 eV (92%) in rev-vdW-DF2, 0.15 eV (40%) in RPBE. An apparent activation energy of sticking is only a rough measure of the saddle's energy from the gas. No precursor was checked. These checks, and any counts of repeated searches, are from calculations in our DFT code, another code. On our DFT code's structures for 81 cases, VASP's barriers and energies differed from that code's by a mean 0.016 eV in r²SCAN+rVV10 (1.4% of their mean size), by 0.009 eV or less in HSE06-D3(BJ) and RPBE (under 1%), and by 0.031 eV in rev-vdW-DF2 (3%). In the 38 quickest of 64 cases that were repeated whole, r²SCAN+rVV10's values differed by a median 0.013 eV (1%). But three of those searches ended with another path or site, and had values up to fourfold, or 1.5 eV, apart. RPBE has no dispersion term, so can put a state that dispersion binds, as it does a large adsorbed molecule, far too high. The methods' agreement is therefore also counted without it."], "members": [{"member": "Al (monomer)", "note": "It lies at whichever site of one amorphous patch its own search chose, so a difference from another member can be that of their sites.", "r²SCAN+rVV10": 0.03, "HSE06-D3(BJ)": 0.01, "rev-vdW-DF2": 0.02, "RPBE": 0.0}, {"member": "B", "note": "No saddle was found. It lies at whichever site of one amorphous patch its own search chose, so a difference from another member can be that of their sites.", "r²SCAN+rVV10": 0.0}]}, {"quantity": "the reaction energy, in eV", "methods_and_checks": ["Plane-wave PAW DFT on slabs in VASP 6.6.1, with no zero-point terms. A learned potential proposed the structures, r²SCAN+rVV10 converged them, and any other method is a single point on those. This sort of step missed our check against measurements. Against 2 measured activation energies of water's and methanol's sticking on Si(001), with zero-point terms added, r²SCAN+rVV10 was off by 0.45 eV on average (123% of their mean size), and too low in each. On the same structures the error was 0.27 eV (74%) in HSE06-D3(BJ), 0.33 eV (92%) in rev-vdW-DF2, 0.15 eV (40%) in RPBE. An apparent activation energy of sticking is only a rough measure of the saddle's energy from the gas. No precursor was checked. These checks, and any counts of repeated searches, are from calculations in our DFT code, another code. On our DFT code's structures for 81 cases, VASP's barriers and energies differed from that code's by a mean 0.016 eV in r²SCAN+rVV10 (1.4% of their mean size), by 0.009 eV or less in HSE06-D3(BJ) and RPBE (under 1%), and by 0.031 eV in rev-vdW-DF2 (3%). In the 38 quickest of 64 cases that were repeated whole, r²SCAN+rVV10's values differed by a median 0.013 eV (1%). But three of those searches ended with another path or site, and had values up to fourfold, or 1.5 eV, apart. RPBE has no dispersion term, so can put a state that dispersion binds, as it does a large adsorbed molecule, far too high. The methods' agreement is therefore also counted without it."], "members": [{"member": "Al (monomer)", "note": "It lies at whichever site of one amorphous patch its own search chose, so a difference from another member can be that of their sites.", "r²SCAN+rVV10": -4.17, "HSE06-D3(BJ)": -4.22, "rev-vdW-DF2": -3.65, "RPBE": -2.44}, {"member": "B", "note": "It lies at whichever site of one amorphous patch its own search chose, so a difference from another member can be that of their sites.", "r²SCAN+rVV10": -3.31, "HSE06-D3(BJ)": -3.39, "rev-vdW-DF2": -2.9, "RPBE": -2.13}], "agreement": {"margin": 0.03, "all methods but RPBE": {"on_each_member's_sign": {"agree": 2, "disagree": 0}, "on_each_pair's_order": {"agree": 1, "disagree": 0}}, "all methods": {"on_each_member's_sign": {"agree": 2, "disagree": 0}, "on_each_pair's_order": {"agree": 1, "disagree": 0}}, "HSE06-D3(BJ) against r²SCAN+rVV10": {"on_each_member's_sign": {"agree": 2, "disagree": 0}, "on_each_pair's_order": {"agree": 1, "disagree": 0}, "mean_difference": -0.065, "mean_absolute_difference_as_percent_of_the_mean_size": 1.7, "mean_absolute_difference_in_changes_between_members_as_percent_of_their_mean_size": 3.5}, "rev-vdW-DF2 against r²SCAN+rVV10": {"on_each_member's_sign": {"agree": 2, "disagree": 0}, "on_each_pair's_order": {"agree": 1, "disagree": 0}, "mean_difference": 0.465, "mean_absolute_difference_as_percent_of_the_mean_size": 12.4, "mean_absolute_difference_in_changes_between_members_as_percent_of_their_mean_size": 12.8}, "RPBE against r²SCAN+rVV10": {"on_each_member's_sign": {"agree": 2, "disagree": 0}, "on_each_pair's_order": {"agree": 1, "disagree": 0}, "mean_difference": 1.46, "mean_absolute_difference_as_percent_of_the_mean_size": 38.9, "mean_absolute_difference_in_changes_between_members_as_percent_of_their_mean_size": 64.0}}}]}